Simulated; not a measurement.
{"formula": "Ni2RhPtGe2", "space_group": "P4mm", "property": "orbital make-up of the electronic states", "method": {"name": "r²SCAN, with Löwdin's projections of the states", "program": "our DFT code", "known_error": "In our tests on 61 crystals, our DFT code and VASP agreed within 0.05 eV on a centre and 1 point on a share nine times in ten, but another choice of orbitals often changes a share by 10 to 60% of itself, and typically moves a centre by 0.1 eV, or by 0.3 for an early metal's d and 0.7 for a metal's p."}, "notes": ["Our DFT code projects the states on free atoms' orbitals, made orthogonal by Löwdin's method, and our own script averages over energy, so counts and shares are approximate.", "A shell's centre is the mean energy of the middle 80% of its filled states, over all its element's atoms, and its marks are the means around their 10% and 90% points. Its count includes its share of the bonds, so a formally empty shell has one too.", "Energies are from the Fermi level, and states are counted down to −12 eV, or −17 for Ge 4s and Ge 4p. A shell may have gaps between its marks, so its centre is a mean and needn't be a level. Weight in a distant band can pull a mark far out, and the centre too.", "Densities of states are of both spins, and are converged to about 5%, except beside narrow peaks and in dips. Those at the Fermi level are averaged over about 0.1 eV, so beside a steep edge they take in its tail.", "The rest of the states lies in shells that aren't named, such as most elements' outer s, or in no orbital, as between the atoms. Most metals' empty p shells aren't projected on, so their neighbours' counts and shares take in part of that weight.", "These states are calculated without spin–orbit coupling, which would split Pt 5d."], "values": {"filled_shells": {"Ni 3d": {"electrons_per_atom": 8.9, "centre_eV": -1.92, "lower_mark_eV": -4.0, "upper_mark_eV": -0.7}, "Rh 4d": {"electrons_per_atom": 8.5, "centre_eV": -2.28, "lower_mark_eV": -4.8, "upper_mark_eV": -0.6}, "Pt 5d": {"electrons_per_atom": 9.0, "centre_eV": -3.59, "lower_mark_eV": -5.8, "upper_mark_eV": -1.3}, "Ge 4s": {"electrons_per_atom": 1.4, "centre_eV": -9.89, "lower_mark_eV": -11.4, "upper_mark_eV": -4.5}, "Ge 4p": {"electrons_per_atom": 2.9, "centre_eV": -4.58, "lower_mark_eV": -6.8, "upper_mark_eV": -1.6}}, "states_at_the_fermi_level_per_eV_per_atom": 0.4, "mean_states_per_eV_per_atom_in_ranges_from_the_fermi_level": {"−1.5 to 0 eV": 1.41, "−0.3 to 0 eV": 0.54, "0 to 0.3 eV": 0.34, "0 to 1.5 eV": 0.25}, "shares_at_the_fermi_level_percent": {"Ni 3d": 48, "Rh 4d": 21, "Ge 4p": 16, "Pt 5d": 7, "Ge 4s": 4, "the rest": 4}, "states_at_the_fermi_level_per_eV_per_atom_of_its_element": {"Ni 3d": 0.57, "Rh 4d": 0.51, "Pt 5d": 0.17, "Ge 4s": 0.052, "Ge 4p": 0.19}}, "structure": {"cell": {"a": 3.583, "c": 6.188}, "sites": [["Ni", "2c", 0.5, 0, 0], ["Rh", "1a", 0, 0, 0.3577], ["Pt", "1b", 0.5, 0.5, 0.6439], ["Ge", "1a", 0, 0, 0.748], ["Ge", "1b", 0.5, 0.5, 0.2497]], "relaxed_in": "r²SCAN", "starting_structure": "a calculated one from the Open Quantum Materials Database"}, "ground_state": {"method": "r²SCAN", "program": "our DFT code", "energy_above_hull_meV_per_atom": 0, "magnetic_order": "none"}, "notes_on_the_results": {"notes": ["Within 1.5 eV of the Fermi level the density of states, per eV and atom and averaged over about 0.1 eV, is highest (2.26) at −1.00 eV. It stays above half of that from −1.73 to −0.53 eV, which reaches beyond those 1.5 eV. Within 1.5 eV of the Fermi level it is lowest (0.11) at +0.55 eV."]}, "run_times": {"this_property": ["Our DFT code, r²SCAN single point with density of states (6 atoms, 600 k-points, 3,564-point k-mesh for the density of states): 55 s on 4 vCPUs (AMD EPYC)."]}}